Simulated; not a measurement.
{"material": "amorphous Nb₆₀Ti₁₉Hf₁₃Zr₈ oxide", "nominal_atomic_percent": {"Hf": 3.94, "Nb": 18.18, "O": 69.7, "Ti": 5.76, "Zr": 2.42}, "how_its_cells_were_made": "The learned potential PET-MAD-S 1.6 cooled 6 melts of about 99 atoms (starting temperature 3400 to 3800 K) at 75 to 84 K/ps, with its pressure corrected to DFT's, to 45% of their starting temperature, and then to 300 K in a few ps. VASP, in r²SCAN+rVV10 without spin, then relaxed each glass's atoms and volume at 0 K. Springs kept the hot anions from pairing. So fast a quench leaves more disorder than a real glass has, and the composition may really crystallise or unmix.", "cell": "Number 1 of 6. One cell's values scatter about the glass's.", "atoms_in_the_cell": {"Hf": 4, "Nb": 18, "O": 69, "Ti": 6, "Zr": 2}, "structure": {"method": "A learned potential's quench, last relaxed in r²SCAN+rVV10 by our DFT code.", "cubic_cell_side_angstrom": 11.057, "positions_angstrom": {"Hf": [[7.27, 0.75, 0.62], [9.12, 2.97, 7.29], [9.32, 3.98, 1.41], [10.04, 1.62, 10.26]], "Nb": [[7.07, 0.14, 8.35], [8.45, 9.24, 5.81], [1.9, 6.94, 8.6], [5.88, 3.44, 2.56], [4.63, 7.15, 3.79], [8.15, 6.27, 3.46], [2.82, 5.04, 1.61], [0.69, 11.05, 2.4], [5.35, 8.09, 7.31], [7.19, 5.7, 9.68], [8.82, 8.72, 10.79], [8.73, 1.37, 3.99], [0.93, 7.99, 5.9], [2.6, 2.64, 4.22], [3.09, 10.71, 5.64], [1.29, 7.68, 0.65], [4.31, 9.97, 2.26], [4.08, 3.65, 9.28]], "O": [[8.45, 10.18, 7.41], [3.55, 8.3, 2.65], [4.72, 4.53, 1.6], [11.04, 0.81, 0.95], [10.54, 8.27, 0.17], [2.12, 3.56, 2.68], [0.22, 0.37, 9.3], [2.21, 8.31, 10.13], [8.17, 4.88, 8.19], [4.49, 9.41, 0.17], [3.32, 6.74, 0.61], [2.07, 2.65, 8.82], [6.25, 6.38, 3.16], [0.22, 6.45, 5.04], [8.5, 2.3, 0.42], [8.6, 10.62, 10.46], [9.25, 1.58, 5.76], [8.26, 7.5, 9.57], [1.65, 0.22, 6.77], [10.38, 10.96, 3.55], [3.67, 1.54, 5.67], [6.18, 9.36, 8.39], [3.45, 5.8, 3.47], [5.59, 4.68, 5.56], [2.49, 4.12, 0.05], [9.58, 2.68, 3.02], [6.03, 0.4, 10.04], [3.25, 0.24, 1.29], [4.5, 3.01, 3.89], [0.83, 8.31, 7.8], [10.81, 3.46, 0.16], [7.11, 8.08, 6.24], [4.62, 3.1, 7.65], [6.2, 0.89, 7.0], [4.59, 7.47, 5.6], [3.97, 10.78, 3.88], [7.78, 10.53, 4.6], [1.99, 9.2, 4.94], [1.71, 1.04, 3.78], [0.55, 5.41, 7.98], [10.31, 4.07, 6.14], [8.24, 5.07, 11.03], [7.52, 4.34, 2.54], [0.86, 6.29, 10.21], [3.9, 7.64, 8.54], [3.06, 11.0, 9.28], [2.17, 6.63, 6.61], [5.8, 8.91, 3.42], [5.73, 4.41, 9.8], [8.38, 8.15, 3.8], [8.25, 0.21, 2.3], [1.23, 6.21, 1.81], [10.24, 8.77, 5.76], [5.86, 6.97, 10.45], [6.96, 2.18, 4.11], [10.5, 2.97, 8.79], [5.96, 2.11, 1.37], [6.12, 6.34, 7.79], [1.19, 9.28, 1.81], [7.27, 3.31, 6.62], [9.58, 5.76, 2.4], [8.23, 5.65, 5.18], [4.12, 2.14, 10.43], [2.94, 5.19, 8.91], [4.24, 9.79, 6.65], [1.9, 3.73, 5.51], [7.87, 8.55, 1.29], [6.05, 10.58, 1.73], [8.4, 1.52, 8.75]], "Ti": [[7.39, 9.59, 2.88], [7.0, 5.2, 6.53], [4.11, 0.34, 10.64], [0.71, 5.04, 6.14], [1.69, 0.86, 8.48], [4.28, 7.8, 10.47]], "Zr": [[0.93, 4.2, 9.64], [5.51, 2.63, 5.81]]}}, "density": {"method": "The volume that VASP's r²SCAN+rVV10 gave after the learned potential's quench.", "known_error": "It was 4% from the measured density (root mean square) in 45 oxide glasses and dense films.", "g_per_cm3": 4.86}, "thermal_conductivity": {"method": "Calculated by the harmonic theory of Allen and Feldman, in r²SCAN+rVV10 without spin, by our plane-wave PAW DFT code. That relaxed the cell's atoms again at its volume, to 0.003 eV/Å, and found its force constants by perturbation theory, at 500 eV and Γ. They were interpolated to 4×4×4 wavevectors, with the long-ranged forces of the Born charges. A mode's diffusivity sums its couplings to the others by the heat flux, and we gave that sum's delta function a Gaussian's standard deviation of 1.1 meV, which is four spacings of the lower half of the modes. The modes have Bose–Einstein statistics, and the structure is frozen at every temperature. Anharmonicity, the long free paths of sound waves, any electrons' heat and a film's interfaces are left out.", "known_error": "It usually reads low, and it failed its check on films. For about 55 bulk oxide glasses at room temperature, it gave a median 0.8 of the measured value, and 0.65 to 1.1 for eight in ten. About a quarter of those were measured as diffusivities, which we multiplied by our own heat capacities. For 19 oxide and nitride films the median was 0.8 too, but that range was 0.5 to 1.6, and it predicted the changes between one laboratory's films no better than assuming none. In–Zn and In–Ga–Zn oxides read 0.45 to 0.75, and no oxide of Hf or Zr could be checked. Other temperatures are nearly unchecked, and the cold values can be much lower still, as Si₃N₄'s was at 100 K.", "at_300_k_w_per_m_k": 0.81, "along_x_y_and_z_at_300_k_w_per_m_k": [0.781, 0.832, 0.816], "by_temperature_w_per_m_k": {"100 K": 0.41, "150 K": 0.562, "200 K": 0.671, "250 K": 0.75, "300 K": 0.81, "400 K": 0.888, "500 K": 0.935, "600 K": 0.964}}, "dielectric_response": {"method": "Perturbation theory in r²SCAN+rVV10 by our DFT code, on a shifted 2×2×2 mesh, with the ions' part from the harmonic modes at Γ. One soft mode can dominate that part in a cell.", "known_error": "These weren't themselves checked against measurements. In 356 oxide cells both constants were a median 2% above those of a method in VASP, whose static constant erred by about 25% against measured oxides. That one was 1.6 to 1.8 times too high for five of nine films with much La or Zr, and only 0.4 to 0.6 of the four highest measured constants, those of Nb₂O₅, SrTa₂O₆, LaLuO₃ and a bismuth borate.", "electronic_dielectric_constant": 4.6, "static_dielectric_constant": 21.2, "mean_born_charges_e": {"Hf": 5.76, "Nb": 6.17, "O": -2.52, "Ti": 4.71, "Zr": 5.6}}, "run_times": ["r²SCAN+rVV10 relaxation, perturbation theory with a field and Allen–Feldman sums in our DFT code (99 atoms): 641 s on 16 vCPUs (AMD EPYC)."]}